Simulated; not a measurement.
{"formula": "Rb3BeF5", "space_group": "I4/mcm", "property": "Bader charges", "method": {"name": "r²SCAN, with Bader's analysis of the density", "program": "our DFT code", "known_error": "In our tests on over 100 crystals, our DFT code's and VASP's mean charges of an element differed by 0.01 e in the median, and by about 0.3 e at most, in perchlorates, where our DFT code's match a calculation with all the electrons."}, "notes": ["A Bader charge is not an oxidation state: in a salt it's usually smaller, and in an alloy it also counts how the atoms share the space.", "Our own script averages the atoms' charges, and gives any maximum of the density on a bond between two like atoms of a non-metal or metalloid to those atoms.", "The remaining notes are on the crystal's structure and ground state.", "The gap of a halide in r²SCAN is typically 25 to 35% too narrow, by our tests."], "structure": {"cell": {"a": 7.455, "c": 11.179}, "sites": [["Rb", "4a", 0, 0, 0.25], ["Rb", "8h", 0.1794, 0.6794, 0], ["Be", "4b", 0, 0.5, 0.25], ["F", "4c", 0, 0, 0], ["F", "16l", 0.1196, 0.6196, 0.3316]], "relaxed_in": "r²SCAN", "starting_structure": "a calculated one from the Alexandria database"}, "values": {"mean_charges_e": {"Rb": 0.9, "Be": 1.78, "F": -0.9}, "mean_basin_volumes_Å3": {"Rb": 24.5, "Be": 1.3, "F": 16.1}}, "ground_state": {"method": "r²SCAN", "program": "our DFT code", "energy_above_hull_meV_per_atom": 0, "magnetic_order": "none"}, "run_times": {"this_property": ["Our DFT code, r²SCAN single point with Bader charges (18 atoms, 5×5×5 k-mesh): 30 s on 4 vCPUs (Intel Xeon)."]}}